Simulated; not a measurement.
{"material": "amorphous SiO₂/largely crystalline HfO₂ with an oxide layer of Pr, at 3.6×10¹⁴ cations/cm²", "family": "thinner and thicker dipole layers between amorphous silica and largely crystalline hafnia", "design": {"dopant": "Pr", "codopant": null, "share": 50, "cations": 4}, "added_cations_1e14_per_cm2": {"Pr": 3.63}, "method": "Learned potentials made this structure. NEP89 quenched the two films, and PET-MAD relaxed them, and then, with every mass set to 25 u, melted the middle of the stack at 5000 K, held it at 3200 K for 4.5 ps, cooled it to 1400 K in 9 ps and then to 100 K, and relaxed it. r²SCAN in our DFT code at 500 eV (PAW, Γ point, dipole correction) then relaxed it for up to 12 steps, towards 0.12 eV/Å. Atoms tagged 0 stayed where the potentials put them, and those tagged 2 moved as one body. The undoped stacks' and crystalline oxides' values were calculated beforehand in our DFT code, with the same PAW files. A threshold shift is the vacuum step of a blank, which is the same stack with a layer of HfO₂, less this stack's. The learned potential is poor for open 4f shells, so it melted La in place of Pr, and only the DFT relaxation tells the two apart. There Pr is trivalent, with its 4f electrons held in the core, so their levels are left out of the gap. The blank's layer has as many cations as this one. What HSE06 adds to the blank is taken from a blank with eight. No cell was tested for whether bonds still join the silica to the hafnia.", "check_against_measurements": "At this dose the method failed its check. With La, Al and Y, mean shifts from the blank were 0.165 V off, where predicting no shift gives 0.166, though the three came out in the measured order. From the stack with no layer, which wasn't the check's zero, they were 0.05 V off. The measured values were interpolated or scaled from other doses, and the other elements and quantities are unchecked at this one. No measured shift was compared for Pr.", "limits": "There is no silicon channel, gate metal or fixed charge, and the layer was put at the interface by hand. The potentials have no explicit long-range electrostatics. PET-MAD's energies favour large dipoles more than r²SCAN's do, so it probably exaggerates differences between layers. The slab's free faces can set its gap. The melt's height is fixed by an assumed volume for each oxide, which the added thickness mostly repeats.", "note": "This is one small glass. Its step scatters from glass to glass by 0.6 to 1.2 V, depending on the layer, so only the mean of many is a prediction. A state's shares are as our DFT code divides it among the atoms, and another division would give other shares.", "caution": "Some of these results are doubtful; see the notes after them.", "zero_of_the_shifts": "The blank only adds HfO₂ to HfO₂, which should shift nothing, yet its vacuum step lies 0.21 ± 0.05 V from that of the stack with no layer, for an unknown cause. So the zero of these shifts is unsure by about that much, and those from the blank were mostly more negative than the measured ones.", "threshold_shift_of_all_cells_V": {"mean": -0.309, "standard_error": 0.072, "cells": 127, "mean_from_the_stack_with_no_layer": -0.095}, "r2SCAN": {"vacuum_step_hafnia_less_silica_eV": -2.337, "slab_gap_eV": 3.793, "highest_filled_state_shares": {"Si": 0.03, "O": 0.95, "Hf": 0.0, "Pr": 0.01}, "lowest_empty_state_shares": {"Si": 0.0, "O": 0.39, "Hf": 0.61, "Pr": 0.0}, "threshold_shift_V": 0.401, "largest_force_left_eV_per_angstrom": 0.088, "dopants": {"Pr": {"effective_coordination_number": 5.59, "oxygen_bond_angstrom": 2.424, "share_of_its_oxygens_on_Si": 0.62, "share_of_its_oxygens_on_Hf": 0.62}}, "Si_O_Si_bridges": 41, "oxygens_on_one_Si": 14, "O_O_bonds": 0}, "structure_from_the_learned_potentials": {"cell_angstrom": [10.5, 10.5, 28.0], "elements": "Si O O O O Si Si O O O Si O Si O O Si Si O Si Si O O O O O O O Si O O Si O O O O O O O Si O Si Si O O Si O Si O O O O Si O O O O Si O O O Si O O Si O O Si O O Si Si Si O Hf Hf O O O O O O O O Hf O Hf O O O O O Hf O Hf O Hf O O O O O Hf Hf O O Hf Hf O O O O O Hf Hf O O O O Hf Hf O O O O Hf Hf O O O O Hf Hf O O Hf Hf O Hf Hf O O O Hf O O O Pr Pr Pr O Pr O O O", "tags": "0000010110110111001010101011001011000011011001010110110111100001101001002212221211111122212121211221211122121112221111221221121112222221122122111111111111", "positions_angstrom": [[2.89, 8.423, 5.911], [7.888, 6.806, 6.259], [8.286, 2.009, 7.237], [9.665, 8.575, 5.763], [4.387, 8.602, 5.335], [3.637, 0.789, 14.809], [6.776, 9.222, 8.792], [3.329, 6.249, 10.325], [1.864, 7.116, 12.366], [8.072, 8.752, 7.928], [10.021, 1.591, 14.319], [10.469, 6.266, 10.743], [1.938, 3.24, 6.978], [5.827, 2.004, 10.641], [8.446, 1.658, 11.211], [9.086, 5.642, 10.093], [1.843, 8.073, 8.452], [3.144, 2.26, 6.498], [10.171, 8.866, 14.218], [1.388, 6.0, 6.453], [6.322, 0.196, 12.198], [4.971, 0.527, 5.746], [0.22, 5.363, 13.27], [1.742, 9.541, 5.554], [8.834, 4.204, 10.854], [8.966, 5.626, 8.447], [8.003, 6.668, 10.616], [9.516, 2.854, 11.462], [0.643, 9.047, 7.911], [0.4, 2.81, 6.674], [1.211, 2.173, 9.474], [2.182, 4.626, 6.215], [6.682, 7.885, 12.526], [0.458, 2.845, 10.731], [7.006, 9.18, 5.5], [5.868, 2.868, 6.19], [1.496, 6.551, 7.984], [10.315, 5.756, 6.155], [2.844, 7.555, 11.102], [4.351, 3.871, 9.876], [8.16, 8.385, 6.334], [7.04, 0.918, 10.964], [3.375, 1.971, 13.706], [10.125, 0.452, 6.283], [8.85, 5.644, 6.824], [3.535, 4.558, 12.351], [0.329, 9.528, 6.373], [2.062, 8.431, 10.002], [4.987, 1.571, 8.249], [2.371, 1.227, 10.066], [3.822, 8.462, 12.009], [9.874, 1.693, 7.255], [7.206, 0.039, 9.62], [6.132, 8.184, 9.877], [2.157, 7.042, 5.475], [8.88, 8.459, 15.136], [6.566, 7.172, 11.116], [9.969, 2.603, 13.014], [1.807, 6.03, 18.261], [5.635, 9.435, 7.665], [4.702, 1.822, 6.657], [6.578, 3.609, 8.551], [3.113, 8.473, 7.528], [0.24, 6.631, 12.322], [0.858, 2.089, 15.122], [1.97, 3.516, 8.563], [4.236, 5.058, 11.001], [10.328, 1.296, 8.74], [8.047, 4.34, 6.36], [5.396, 2.8, 9.292], [7.188, 3.207, 7.082], [5.518, 9.542, 6.052], [3.411, 2.175, 20.837], [10.41, 0.705, 22.23], [1.498, 7.41, 16.751], [6.907, 2.175, 20.841], [5.156, 4.662, 22.607], [5.162, 7.103, 22.658], [3.115, 3.592, 16.848], [5.163, 9.912, 22.603], [8.637, 9.072, 18.873], [8.668, 6.227, 18.754], [10.222, 6.376, 16.798], [3.361, 9.926, 18.49], [7.075, 3.846, 16.871], [10.382, 5.052, 18.483], [10.408, 4.703, 20.65], [10.405, 7.426, 20.844], [10.416, 9.954, 20.646], [10.005, 8.007, 12.818], [1.663, 9.909, 22.601], [6.73, 10.128, 18.567], [3.408, 4.703, 20.651], [3.361, 4.704, 18.531], [10.409, 2.177, 20.844], [6.922, 5.064, 18.44], [1.675, 8.752, 19.055], [3.409, 7.424, 20.847], [8.657, 4.662, 22.605], [7.39, 1.262, 17.749], [6.913, 7.422, 20.838], [1.495, 2.254, 17.181], [8.699, 7.704, 17.164], [5.165, 8.658, 18.926], [1.663, 1.851, 22.653], [3.412, 0.705, 22.228], [3.106, 7.982, 14.043], [8.655, 7.107, 22.665], [1.148, 8.455, 14.807], [4.868, 5.99, 18.062], [8.679, 3.658, 18.949], [3.415, 9.949, 20.646], [6.909, 5.956, 22.234], [8.657, 3.292, 21.132], [5.174, 3.628, 18.973], [2.534, 6.394, 15.258], [8.682, 1.844, 15.185], [10.15, 1.238, 17.604], [6.908, 0.707, 22.232], [8.658, 8.542, 21.129], [7.01, 6.544, 16.917], [1.656, 4.659, 22.606], [8.663, 9.915, 22.598], [6.798, 9.049, 16.859], [8.715, 2.6, 17.062], [1.658, 8.54, 21.129], [10.472, 3.738, 16.968], [4.95, 0.663, 18.461], [5.243, 0.662, 15.082], [5.157, 1.855, 22.66], [5.158, 3.294, 21.132], [5.162, 8.54, 21.131], [1.653, 7.101, 22.659], [6.91, 9.952, 20.649], [10.404, 5.955, 22.235], [5.261, 7.649, 16.955], [1.605, 3.508, 18.994], [1.66, 3.293, 21.13], [3.406, 5.954, 22.237], [1.863, 0.772, 18.59], [8.657, 1.855, 22.659], [6.91, 4.7, 20.65], [0.111, 10.088, 18.605], [0.034, 8.859, 17.094], [3.008, 0.956, 16.314], [3.164, 9.991, 13.951], [3.817, 0.629, 11.736], [5.29, 2.299, 16.874], [6.754, 9.37, 14.149], [4.921, 7.892, 14.944], [2.016, 4.17, 14.016], [3.305, 8.529, 16.983], [10.075, 10.487, 13.894], [5.658, 5.811, 11.201]]}, "structure_after_r2SCAN": {"cell_angstrom": [10.5, 10.5, 28.0], "elements": "Si O O O O Si Si O O O Si O Si O O Si Si O Si Si O O O O O O O Si O O Si O O O O O O O Si O Si Si O O Si O Si O O O O Si O O O O Si O O O Si O O Si O O Si O O Si Si Si O Hf Hf O O O O O O O O Hf O Hf O O O O O Hf O Hf O Hf O O O O O Hf Hf O O Hf Hf O O O O O Hf Hf O O O O Hf Hf O O O O Hf Hf O O O O Hf Hf O O Hf Hf O Hf Hf O O O Hf O O O Pr Pr Pr O Pr O O O", "tags": "0000010110110111001010101011001011000011011001010110110111100001101001002212221211111122212121211221211122121112221111221221121112222221122122111111111111", "positions_angstrom": [[2.89, 8.423, 5.911], [7.888, 6.806, 6.259], [8.286, 2.009, 7.237], [9.665, 8.575, 5.763], [4.387, 8.602, 5.335], [3.462, 0.822, 14.723], [6.776, 9.222, 8.792], [3.454, 6.356, 10.301], [1.898, 7.133, 12.306], [8.072, 8.752, 7.928], [9.934, 1.594, 14.104], [10.541, 6.216, 10.658], [1.938, 3.24, 6.978], [5.757, 2.033, 10.621], [8.38, 1.738, 11.112], [9.099, 5.693, 10.067], [1.843, 8.073, 8.452], [3.144, 2.26, 6.498], [10.046, 8.886, 13.978], [1.388, 6.0, 6.453], [6.28, 0.259, 12.158], [4.971, 0.527, 5.746], [0.243, 5.412, 13.224], [1.742, 9.541, 5.554], [8.731, 4.3, 10.85], [8.966, 5.626, 8.447], [8.104, 6.806, 10.587], [9.443, 2.937, 11.354], [0.643, 9.047, 7.911], [0.4, 2.81, 6.674], [1.179, 2.209, 9.451], [2.182, 4.626, 6.215], [6.65, 7.868, 12.473], [0.362, 2.986, 10.593], [7.006, 9.18, 5.5], [5.868, 2.868, 6.19], [1.496, 6.551, 7.984], [10.315, 5.756, 6.155], [2.891, 7.63, 11.068], [4.324, 3.92, 9.837], [8.16, 8.385, 6.334], [6.99, 0.969, 10.914], [3.31, 2.079, 13.7], [10.125, 0.452, 6.283], [8.85, 5.644, 6.824], [3.608, 4.682, 12.34], [0.329, 9.528, 6.373], [2.041, 8.458, 9.993], [4.987, 1.571, 8.249], [2.31, 1.28, 10.108], [3.79, 8.61, 11.975], [9.874, 1.693, 7.255], [7.168, 0.055, 9.605], [6.122, 8.167, 9.84], [2.157, 7.042, 5.475], [8.718, 8.49, 14.845], [6.615, 7.171, 11.063], [9.938, 2.656, 12.873], [1.583, 6.156, 18.064], [5.635, 9.435, 7.665], [4.702, 1.822, 6.657], [6.578, 3.609, 8.551], [3.113, 8.473, 7.528], [0.273, 6.628, 12.221], [0.744, 2.06, 14.959], [1.97, 3.516, 8.563], [4.304, 5.115, 10.965], [10.328, 1.296, 8.74], [8.047, 4.34, 6.36], [5.36, 2.834, 9.266], [7.188, 3.207, 7.082], [5.518, 9.542, 6.052], [3.176, 2.322, 20.491], [10.175, 0.852, 21.884], [1.307, 7.615, 16.633], [6.671, 2.322, 20.495], [4.92, 4.809, 22.261], [4.926, 7.25, 22.312], [2.892, 3.716, 16.503], [4.927, 10.059, 22.257], [8.41, 9.203, 18.582], [8.436, 6.348, 18.456], [10.055, 6.54, 16.573], [3.146, 10.162, 18.1], [6.853, 3.978, 16.512], [10.159, 5.177, 18.157], [10.172, 4.85, 20.304], [10.17, 7.573, 20.498], [10.18, 10.101, 20.3], [9.993, 8.014, 12.598], [1.428, 10.056, 22.255], [6.512, 10.286, 18.238], [3.173, 4.85, 20.305], [3.14, 4.851, 18.187], [10.173, 2.324, 20.498], [6.704, 5.179, 18.104], [1.466, 8.864, 18.645], [3.173, 7.571, 20.501], [8.421, 4.809, 22.259], [7.158, 1.404, 17.383], [6.678, 7.569, 20.492], [1.259, 2.362, 16.959], [8.482, 7.819, 16.887], [4.926, 8.831, 18.586], [1.427, 1.998, 22.307], [3.176, 0.852, 21.882], [2.969, 8.081, 13.978], [8.419, 7.254, 22.318], [0.976, 8.468, 14.651], [4.656, 6.127, 17.801], [8.437, 3.788, 18.608], [3.179, 10.096, 20.3], [6.674, 6.103, 21.888], [8.422, 3.439, 20.786], [4.943, 3.756, 18.635], [2.476, 6.502, 15.234], [8.553, 1.83, 14.91], [9.898, 1.424, 17.389], [6.672, 0.854, 21.886], [8.423, 8.689, 20.783], [6.795, 6.654, 16.621], [1.421, 4.806, 22.26], [8.427, 10.062, 22.251], [6.642, 9.14, 16.582], [8.49, 2.74, 16.699], [1.423, 8.687, 20.783], [10.252, 3.871, 16.632], [4.761, 0.841, 18.218], [5.052, 0.616, 15.007], [4.921, 2.002, 22.314], [4.922, 3.441, 20.786], [4.926, 8.687, 20.784], [1.417, 7.248, 22.313], [6.674, 10.099, 20.303], [10.169, 6.102, 21.889], [5.06, 7.771, 16.7], [1.385, 3.647, 18.669], [1.424, 3.44, 20.784], [3.17, 6.101, 21.891], [1.586, 0.913, 18.391], [8.421, 2.002, 22.313], [6.674, 4.847, 20.304], [-0.146, 10.24, 18.288], [-0.229, 9.041, 16.778], [2.847, 1.007, 16.245], [2.897, 10.101, 13.841], [3.778, 0.669, 11.713], [5.082, 2.446, 16.586], [6.64, 9.426, 14.02], [4.829, 7.99, 14.712], [2.077, 4.294, 14.002], [3.13, 8.739, 16.603], [9.985, 10.503, 13.653], [5.783, 5.76, 11.1]]}, "notes_on_the_results": {"known_limit": "Where our DFT code holds a lanthanide's 4f shell in the core, it uses pslibrary's PAW files with an added f projector. That projector was set by agreement with VASP, so a repeat in VASP isn't wholly independent. "}, "run_times": ["melt and quench of 2 cells with the learned potential PET-MAD, 64 runs (154 atoms): 2,975 to 7,373 s each on 4 vCPUs (AMD EPYC, Intel Xeon).", "r²SCAN relaxation in our DFT code, 128 runs (154 atoms): 126 to 710 s each on 16 vCPUs (AMD EPYC, Intel Xeon).", "HSE06 single point in our DFT code, 4 runs (154 atoms): 412 to 942 s each on 16 vCPUs (AMD EPYC, Intel Xeon)."]}